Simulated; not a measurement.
{"formula": "Y2Se3", "space_group": "Fddd", "property": "point defect", "of": {"defect": "interstitial Se"}, "method": {"name": "DD-RSH-CAM supercell at one k-point, with the atoms held where r²SCAN+rVV10 left them after a search in PBEsol, and corrected for its size", "program": "VASP 6.6.1, with our DFT code for the band gap and the permittivities, and pydefect 0.10.1 for the correction"}, "notes": ["Charges from 0 to −2 were calculated, in a supercell of 60 atoms whose images lie 11.5 Å apart. There, at one mean-value k-point, away from Γ, VASP relaxed eleven defect structures with PBEsol, and then, with r²SCAN+rVV10, the best at each charge that the defect held. A relaxation stops, often at its first step in the second functional, once it is predicted to gain under 4 meV more in the first or 8 meV in the second, and that gain is counted. One that runs out of steps may have up to 50 meV left. The size correction (after Kumagai and Oba) uses a static permittivity of 14.3 to 15.1 by axis.", "Only its likeliest places were calculated, so a lower one may have been missed. Only the nearest neighbours are listed, so longer bonds may be left out.", "The remaining notes are on the crystal's structure and ground state.", "The gap in r²SCAN+rVV10 is typically 20 to 30% too narrow, by our tests."], "values": {"host_band_gap_eV": 2.43, "stable_charges": [0], "further_charges_may_be_stable": true, "transition_levels": []}, "structure": {"origin_choice": 2, "cell": {"a": 8.176, "b": 11.46, "c": 24.404}, "sites": [["Y", "16g", 0.125, 0.125, 0.0409], ["Y", "16g", 0.125, 0.125, 0.3779], ["Se", "16e", 0.368, 0.125, 0.125], ["Se", "32h", 0.1178, 0.3729, 0.2063]], "relaxed_in": "r²SCAN+rVV10", "starting_structure": "a calculated one from the Materials Project"}, "ground_state": {"method": "r²SCAN+rVV10", "program": "our DFT code", "energy_above_hull_meV_per_atom": 0, "magnetic_order": "none"}, "notes_on_the_results": {"notes": ["VASP then ran DD-RSH-CAM on one of the defect's structures and on the perfect cell, with the atoms held. Those are the states that were stable in r²SCAN or might become so, and the hybrid hasn't tested any other charge. The valence-band top is the perfect cell's highest level, moved by r²SCAN's step from its k-point to the true top, and the gap of 2.4 eV is DD-RSH-CAM's by our DFT code. DD-RSH-CAM's share of exact exchange falls from 100% at short range to 16% at long range, which is the inverse of the crystal's electronic permittivity, and is half way between at 0.4 Å.", "The defect is neutral at every Fermi level, with no level found in the gap. No positive state was found to be stable in the gap. No negative state was found to be stable in the gap.", "Counting from the valence-band top, the study from r²SCAN+rVV10's energies, in HSE06's gap of 2.1 eV, has no level in the gap.", "At a charge of 0, it has 1 Se at 2.41 Å and 1 Y at 2.81 Å, and one Se atom has moved 1.3 Å away from it.", "No run was made at a positive charge, since the search stops where PBEsol shows no level of the defect's own for more holes, so such a state isn't ruled out."], "on_the_method": {"known_error": "This sort of defect wasn't checked systematically, but donors' levels deeper than 0.1 eV were 0.4 eV from measured ones on average, and anion vacancies' 0.2 eV."}}, "run_times": {"this_property": ["Our DFT code, r²SCAN DFPT permittivity and Born charges with their ground state (20 atoms, 32 k-points, further k-points of its own for the field's response): 87 s on 16 vCPUs (AMD EPYC).", "Our DFT code, RPA@r²SCAN dielectric matrix at one q-point with its ground state (20 atoms, 2 k-points, 2,385 empty bands, 100 eV screening cutoff): 1.7 min on 16 vCPUs (AMD EPYC).", "Our DFT code, DD-RSH-CAM single point (20 atoms, 25 k-points): 2.8 min on 32 vCPUs (AMD EPYC).", "Our DFT code, DD-RSH-CAM's screened stand-in single point with band energies (20 atoms, 25 k-points, bands at 1 k-point): 3.0 min on 32 vCPUs (AMD EPYC).", "Our DFT code, r²SCAN single point (20 atoms, 25 k-points): 19 s on 4 vCPUs (AMD EPYC).", "Our DFT code, r²SCAN single point (20 atoms, 96 k-points): 13 s on 16 vCPUs (AMD EPYC).", "Our DFT code, r²SCAN single point with band energies (20 atoms, 25 k-points, bands at 33 k-points): 14 s on 16 vCPUs (AMD EPYC).", "Our DFT code, r²SCAN single point with band energies (20 atoms, 25 k-points, bands at 8 k-points): 22 s on 4 vCPUs (AMD EPYC).", "Our DFT code, HSE06 single point with band energies (20 atoms, 25 k-points, bands at 1 k-point): 2.8 min on 32 vCPUs (AMD EPYC).", "Our DFT code, r²SCAN single point with band energies (20 atoms, 32 k-points, bands at 4 k-points): 20 s on 4 vCPUs (AMD EPYC).", "Our DFT code, r²SCAN DFPT Γ-point phonons, permittivity and Born charges with their ground state (20 atoms, 32 k-points, further k-points of its own for the field's response): 2.4 min on 16 vCPUs (AMD EPYC).", "pydefect, finite-size charge corrections, 6 runs: 2 to 3 s each on 4 vCPUs (AMD EPYC), summing to 16 s.", "Its runs, timed or not, include those on the perfect crystal, and the semilocal search for the defect's structures."]}}